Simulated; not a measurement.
{"step": "Sc(Me-amd)Cp2* → Sc(cyclo[CCHCHCHCH])(Me-amd)(Cp)* + H*", "covered_by": "CH3CH(CH2)CH3*, 5 in the cell, or 2.5 a nm²", "abbreviations": {"CH3CH(CH2)CH3": "isobutyl, C4H9", "Me-amd": "N,N'-dimethylacetamidinate, C4H9N2", "Cp": "cyclopentadienyl, C5H5"}, "face": "Al₃Sc(111)", "about": "Part of a network of reactions for the thermal atomic layer deposition of Al3Sc on itself. The slab was cut from the crystal at rev-vdW-DF2's lattice (a = 4.094 Å), and is 7.3 Å thick, with its lowest 50% of atoms held and Al and Sc outermost. In rev-vdW-DF2 it had the lowest surface energy of 9 endings of 5 low-index faces that aren't polar, each in its smallest cell, at chemical potentials midway between those of the film's equilibria with its two neighbouring solids. In rev-vdW-DF2's tests of this slab with Cl, CO and an adatom, a finer k-mesh than the energies' moved an energy of adsorption by up to 0.03 eV (2.3%), a wider cell (where the site was the same) by 0.04 eV (2.8%), and more held layers by 0.11 eV (7.6%), where the percentages are of those energies' mean size.", "method": "Plane-wave PAW DFT in our DFT code. rev-vdW-DF2 made the structures and vibrations, from starts that learned potentials proposed, and r²SCAN+rVV10, optB88-vdW and RPBE are single points on those structures. optB88-vdW is close kin to rev-vdW-DF2, so their agreement shows little. RPBE has no dispersion, so it binds large fragments too weakly, to the slab and to each other. A star marks what is adsorbed. Energies are electronic, with no zero-point energy unless they say so. PET-MAD ran with D3 dispersion. The slab is Al84Sc28, with its lowest 56 atoms held, in a cell of 2.03 nm² by 30 Å, with a dipole correction. Its k-mesh is 2×2 shifted for structures and 2×2 shifted for energies, which are extrapolated from a Gaussian smearing of 0.2 eV. Each energy had a search for lower electronic states. rev-vdW-DF2's also tested for a magnet, and the other methods have spin only where it found one. In a bond or a structure the slab's atoms are marked (s) and the layer's (l), and z is from the slab's highest atom under the layer alone. Atoms count as bonded within 1.22 times the sum of their covalent radii plus 0.1 Å, and hollows of different stacking aren't told apart. Wavenumbers are with the slab held still, so by the reduced mass the stretch of a bond to one of its atoms is too low, by up to about half where that atom is much the lighter. The layer is held still too, so the stretch of a heavy atom's bond to one of its light atoms can be several times too low. The layer's copies are spectators, and whatever the equation names is added to them. Every structure has that same count, which stay whole on the slab but are arranged anew, and its energy is taken against the layer alone, as its own search arranged it, which needn't be the lowest way. What is added can squeeze the spectators into the rest of a small cell, which can cost more than on a wide face at this coverage. Only a metal atom that is added, bare or in a complex, may bond to spectators, and not if one of its ligands is their like. Any other bond to one counts as another species, and so as another step. Whether such a layer would form, or last at a process's temperature, isn't tested here. Each reactant and product is at its lowest found, in a cell of its own with the whole layer. But Sc(Me-amd)Cp2* was sought by landing the free molecule, so a lower form may lie behind a barrier. A path may pass through such a form, and the values still count from the given one.", "the_layer_alone_in_rev-vdW-DF2": {"copies_by_their_bonds": {"C to 1 Al and 1 Sc; H to 1 Sc": 5}}, "search": "The learned potential PET-MAD began 18 scans and 40 guesses with the bonds half made, tried tops in 64 further arrangements of the spectators, and refined the lowest. DFT tried 2 of its lowest paths, and a lower one may exist. Moves between sites, of the spectators too, are taken to be faster than the step.", "known_errors": ["Against 15 barriers of small molecules on Ru, Rh, Ir and NiAl, derived from measurements (three are those of functionals that match molecular beams, one of them RPBE), the mean absolute error was 0.41 eV (46% of the mean size) in rev-vdW-DF2, 0.50 (55%) in r²SCAN+rVV10, 0.35 (39%) in optB88-vdW and 0.16 (18%) in RPBE. On average rev-vdW-DF2 put the 7 from the gas 0.56 eV (77%) too low, the 5 splittings on the surface 0.29 eV (31%) too low and the 3 recombinations 0.28 eV (22%) too high. In rev-vdW-DF2, 29 differences between them of over 0.2 eV (0.87 on average) were 58% off, and 86% had the right sign. So rev-vdW-DF2 missed our pass mark (0.2 eV and 25%, with differences under 50% off and 85% right in sign). RPBE met it. Trends between faces are barely tested. No measured case had a halogen, a precursor or a large ligand, or was on Mo or a silicide.", "In all 26 whole reactions that were checked against tabulated enthalpies (of metal halides, carbonyls and RuO₄), all four methods put the way from the gaseous precursor to the film too far uphill, by a mean 1.6 to 1.9 eV a molecule (47% to 57% of the mean size). Their spread doesn't show this error, and how it's shared among the steps is unknown.", "That check is of clean faces. Among spectators only two values were checked, water's binding among O on Ru and CO's barrier to burning among O on Rh (with 0.44 of a layer, against the measured 0.5), and the mean absolute error was 0.18 eV (20% of the mean size) in rev-vdW-DF2, 0.33 (37%) in r²SCAN+rVV10, 0.18 (21%) in optB88-vdW and 0.27 (30%) in RPBE. These are too few for a pass.", "A lower arrangement may exist. A fragment that is no step's reactant has seldom had such a start.", "Of 161 random states and tops on covered faces, a search twice as long from another seed found one lower by over 0.1 eV for 29 (18%), by 1.12 eV at most, and only a higher one for 25. It found one for 1 of the 2 that had none.", "In 14 random cases with no spin in the narrower cells, VASP's r²SCAN+rVV10 gave the saddles' heights over their two ends within 0.008 eV of this program's on average (1.0% of their mean size), and 0.04 eV at worst."], "outcome": "The top is a saddle that was converged on DFT's forces, with a negative curvature along its mode. DFT relaxations from its two sides gave the structures before and after it. Those could stop at 0.05 eV/Å, so either may be a shelf and no true minimum.", "top_above_the_reactants_eV": {"covered": {"rev-vdW-DF2": 1.38, "r²SCAN+rVV10": 1.41, "optB88-vdW": 1.37, "RPBE": 2.0, "range": "0.63 eV, 41% of their mean size (0.04 eV without RPBE)"}}, "top_above_the_free_molecule_eV": {"covered": {"rev-vdW-DF2": 0.01, "r²SCAN+rVV10": 0.04, "optB88-vdW": -0.27, "RPBE": 2.72, "range": "2.99 eV, 393% of their mean size (0.31 eV without RPBE)", "signs": "differ"}}, "rates": {"about": "By transition-state theory, at kT/h over the highest in free energy of the top and the two sides, with no tunnelling, diffusion or count of equivalent paths. Where two fragments meet, a constant is per site, and is to be multiplied by both coverages. The adsorbate's atoms vibrate harmonically on a rigid slab, with imaginary modes and those under 50 cm⁻¹ raised to that, which understates the entropy of what is loosely bound. They leave out the layer's own vibrations and the entropy of its arrangements. The products apart have no energy here, so no rise to them is counted.", "°C": [200, 300, 400], "forward": {"rev-vdW-DF2_zero_point_change_to_the_top_eV": -0.24, "rev-vdW-DF2_prefactor_over_the_top_at_300_°C_per_s": "6.4e+12", "log10_rate_constant_per_s": {"rev-vdW-DF2": [0.5, 2.8, 4.3], "r²SCAN+rVV10": [0.2, 2.5, 4.1], "optB88-vdW": [0.6, 2.8, 4.4], "RPBE": [-6.1, -2.8, -0.4], "range": [6.7, 5.6, 4.8], "range_without_RPBE": [0.4, 0.3, 0.3]}}, "from_the_gas": {"about": "Of an ideal gas that is trapped at every collision, and then either leaves or takes this step, on 15 sites a nm². It assumes a free way to where the path begins, which may be a ready hole in the layer, so the real chance may be orders of magnitude lower.", "collisions_per_site_and_s_at_10_Pa": [5000.0, 4500.0, 4200.0], "log10_chance_per_collision_if_the_way_in_is_free": {"rev-vdW-DF2": [-5.0, -5.2, -5.2], "r²SCAN+rVV10": [-5.4, -5.5, -5.5], "optB88-vdW": [-2.1, -2.7, -3.1], "RPBE": [-33.9, -29.0, -25.5], "range": [31.8, 26.3, 22.4], "range_without_RPBE": [3.3, 2.8, 2.4]}}}, "in_rev-vdW-DF2": {"apart": {"Sc(Me-amd)Cp2*": "C to 1 Sc (×5)"}, "along_the_path": {"before": {"eV_against_the_top_on_the_structures_mesh": -1.35, "parting_C21–H22_Å": 1.09, "bonded": "C to 1 Sc (×5)"}, "top": {"eV_against_the_top_on_the_structures_mesh": 0.0, "parting_C21–H22_Å": 1.67, "bonded": "C to 1 Sc (×5); H to 1 Al and 1 Sc"}, "after": {"eV_against_the_top_on_the_structures_mesh": -0.31, "parting_C21–H22_Å": 2.75, "bonded": "C to 1 Sc (×5); H to 2 Al and 1 Sc"}}, "at_the_top": {"bonds_to_the_slab_Å": {"C17–Sc(s)": [2.55], "C19–Sc(s)": [2.43], "C21–Sc(s)": [2.45], "H22–Al(s)": [1.82], "H22–Sc(s)": [2.06], "C23–Sc(s)": [2.5], "C25–Sc(s)": [2.59]}, "own_bonds_Å": {"Sc1–N6": 2.12, "C2–N6": 1.44, "Sc1–C7": 2.52, "N6–C7": 1.34, "C7–C8": 1.5, "Sc1–N12": 2.13, "C7–N12": 1.34, "N12–C13": 1.44, "Sc1–C19": 2.79, "C17–C19": 1.42, "Sc1–C21": 2.23, "C19–C21": 1.46, "C21–C23": 1.44, "C17–C25": 1.42, "C23–C25": 1.42, "Sc1–C27": 2.5, "Sc1–C29": 2.5, "C27–C29": 1.42, "Sc1–C31": 2.48, "C29–C31": 1.42, "Sc1–C33": 2.46, "C31–C33": 1.42, "Sc1–C35": 2.48, "C27–C35": 1.42, "C33–C35": 1.42}, "bader_charge_e": -1.09, "bader_charges_e": {"Sc1": 1.83, "C2": 0.36, "N6": -1.22, "C7": 0.96, "C8": -0.02, "N12": -1.22, "C13": 0.36, "C17": -0.18, "C19": -0.25, "C21": -0.47, "C23": -0.18, "C25": -0.18, "C27": -0.16, "C29": -0.14, "C31": -0.16, "C33": -0.14, "C35": -0.15}, "work_function_eV": {"the_layer_alone": 3.83, "with_it": 3.58}, "wavenumbers_cm-1": "639i 35 37 42 46 60 66 71 79 83 89 101 123 136 150 169 181 200 212 226 236 249 267 280 290 312 347 392 440 542 557 574 575 603 609 609 648 739 762 765 767 768 782 795 810 822 834 835 845 864 869 940 974 999 1004 1005 1010 1035 1049 1050 1062 1071 1080 1086 1095 1114 1123 1135 1138 1217 1246 1250 1321 1328 1355 1356 1364 1369 1380 1390 1402 1414 1426 1428 1435 1437 1444 1447 1454 1489 2840 2855 2919 2922 2930 2980 2987 3003 3025 3079 3095 3110 3116 3117 3121 3130 3135 3144", "to_the_nearest_spectators_Å": ["H15–H(l) 2.23", "H14–H(l) 2.31", "H26–H(l) 2.45"]}}, "notes": ["In RPBE the reactant lies above the free molecule at this structure, so barriers and rates from that state mean little there."], "doubts": ["The barrier to getting through the layer from the gas has no estimate here, and may be what limits this step."], "run_times": ["a search for a fragment's layers with the learned potential PET-MAD (268 atoms): 8,080 s on 16 vCPUs (Intel Xeon).", "anneals by molecular dynamics, and relaxations with a learned potential, and not DFT (177 atoms): 40 s on one shared H100.", "relaxations with a learned potential, and not DFT (177 atoms): 1 s on one shared H100.", "rev-vdW-DF2 relaxation of a slab in our DFT code, 5 runs (177 atoms): 186 to 435 s each on 16 vCPUs (AMD EPYC, Intel Xeon).", "rev-vdW-DF2 single point on a slab in our DFT code, with a search for lower electronic states, 4 runs (177 to 213 atoms): 55 to 343 s each on 16 vCPUs (AMD EPYC, Intel Xeon).", "a search for a fragment's poses with the learned potential PET-MAD (148 atoms): 2,035 s on 16 vCPUs (AMD EPYC).", "a search for a step's saddles with the learned potential PET-MAD, 2 runs (148 to 213 atoms): 3,418 to 3,866 s each on 16 vCPUs (AMD EPYC).", "a search for a fragment's poses among spectators with the learned potential PET-MAD (213 atoms): 1,321 s on 16 vCPUs (AMD EPYC).", "rev-vdW-DF2 search for a saddle and its ends in our DFT code, with the learned potential PET-MAD choosing the steps (213 atoms): 2,476 s on 16 vCPUs (AMD EPYC).", "r²SCAN+rVV10 single point on a slab in our DFT code, with a search for lower electronic states, 2 runs (177 to 213 atoms): 535 to 565 s each on 16 vCPUs (Intel Xeon).", "optB88-vdW single point on a slab in our DFT code, with a search for lower electronic states, 2 runs (177 to 213 atoms): 42 to 120 s each on 16 vCPUs (AMD EPYC).", "RPBE single point on a slab in our DFT code, with a search for lower electronic states, 2 runs (177 to 213 atoms): 44 to 47 s each on 16 vCPUs (AMD EPYC, Intel Xeon).", "rev-vdW-DF2 force constants of an adsorbate by finite differences in our DFT code, 6 runs (213 atoms): 1,024 to 1,639 s each on 16 vCPUs (AMD EPYC)."]}